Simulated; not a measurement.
{"formula": "AgGeTeSe", "space_group": "P4mm", "property": "orbital make-up of the electronic states", "method": {"name": "r²SCAN+rVV10, with Löwdin's projections of the states", "program": "our DFT code", "known_error": "In our tests on 61 crystals, our DFT code and VASP agreed within 0.05 eV on a centre and 1 point on a share nine times in ten, but another choice of orbitals often changes a share by 10 to 60% of itself, and typically moves a centre by 0.1 eV, or by 0.3 for an early metal's d and 0.7 for a metal's p."}, "notes": ["Our DFT code projects the states on free atoms' orbitals, made orthogonal by Löwdin's method, and our own script averages over energy, so counts and shares are approximate.", "A shell's centre is the mean energy of the middle 80% of its filled states, over all its element's atoms, and its marks are the means around their 10% and 90% points. Its count includes its share of the bonds, so a formally empty shell has one too.", "Energies are from the Fermi level, and states are counted down to −12 eV, or −17 for Ge 4s, Ge 4p, Te 5s, Te 5p and Se 4p. A shell may have gaps between its marks, so its centre is a mean and needn't be a level. Weight in a distant band can pull a mark far out, and the centre too.", "Densities of states are of both spins, and are converged to about 5%, except beside narrow peaks and in dips. Those at the Fermi level are averaged over about 0.1 eV, so beside a steep edge they take in its tail.", "The rest of the states lies in shells that aren't named, such as most elements' outer s, or in no orbital, as between the atoms. Most metals' empty p shells aren't projected on, so their neighbours' counts and shares take in part of that weight.", "These states are calculated without spin–orbit coupling, which would split Se 4p and Te 5p."], "caution": "The crystal's structure or ground state is in some doubt; see the notes after the results.", "values": {"filled_shells": {"Ag 4d": {"electrons_per_atom": 9.8, "centre_eV": -3.8, "lower_mark_eV": -4.8, "upper_mark_eV": -2.3}, "Ge 4s": {"electrons_per_atom": 1.6, "centre_eV": -8.24, "lower_mark_eV": -13.3, "upper_mark_eV": -2.3}, "Ge 4p": {"electrons_per_atom": 2.3, "centre_eV": null, "lower_mark_eV": null, "upper_mark_eV": -1.1}, "Te 5s": {"electrons_per_atom": 1.8, "centre_eV": -11.48, "lower_mark_eV": -12.9, "upper_mark_eV": -6.0}, "Te 5p": {"electrons_per_atom": 4.1, "centre_eV": -3.16, "lower_mark_eV": -6.9, "upper_mark_eV": -0.8}, "Se 4p": {"electrons_per_atom": 4.6, "centre_eV": -3.08, "lower_mark_eV": -5.7, "upper_mark_eV": -0.7}}, "states_at_the_fermi_level_per_eV_per_atom": 0.35, "mean_states_per_eV_per_atom_in_ranges_from_the_fermi_level": {"−1.5 to 0 eV": 0.56, "−0.3 to 0 eV": 0.38, "0 to 0.3 eV": 0.24, "0 to 1.5 eV": 0.17}, "shares_at_the_fermi_level_percent": {"Se 4p": 36, "Te 5p": 23, "Ge 4p": 16, "Ag 4d": 13, "Ge 4s": 7, "Te 5s": 1, "the rest": 3}, "states_at_the_fermi_level_per_eV_per_atom_of_its_element": {"Ag 4d": 0.19, "Ge 4s": 0.099, "Ge 4p": 0.22, "Te 5s": 0.02, "Te 5p": 0.32, "Se 4p": 0.52}}, "structure": {"cell": {"a": 3.892, "c": 6.392}, "sites": [["Ag", "1a", 0, 0, 0], ["Ge", "1b", 0.5, 0.5, 0.4387], ["Te", "1a", 0, 0, 0.5523], ["Se", "1b", 0.5, 0.5, 0.0652]], "relaxed_in": "r²SCAN+rVV10", "starting_structure": "a calculated one from the Alexandria database"}, "ground_state": {"method": "r²SCAN+rVV10", "program": "our DFT code", "energy_above_hull_meV_per_atom": 60, "magnetic_order": "none"}, "notes_on_the_results": {"notes": ["Part of Ge 4p lies far down, among the s bands, which pull its lower mark down to −12.3 eV, and can pull its centre too, which comes out at −4.48 eV, so neither is given as a value.", "Within 1.5 eV of the Fermi level the density of states, per eV and atom and averaged over about 0.1 eV, is highest (0.76) at −1.25 eV. Within 1.5 eV of the Fermi level it is lowest (0.004) at +1.40 eV.", "The remaining notes are on the crystal's structure and ground state.", "The crystal's relaxation moved far from the starting structure.", "The crystal's relaxation began in space group Cm with 4 atoms in the primitive cell, and ended within 0.03 Å of the higher symmetry of space group P4mm."]}, "run_times": {"this_property": ["Our DFT code, r²SCAN+rVV10 single point with density of states (4 atoms, 486 k-points, 3,179-point k-mesh for the density of states): 51 s on 16 vCPUs (Intel Xeon)."]}}